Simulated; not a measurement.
{"material": "amorphous Al₇₇Hf₁₇Sr₆ oxide", "nominal_atomic_percent": {"Al": 30.14, "Hf": 6.65, "O": 60.86, "Sr": 2.35}, "how_its_cells_were_made": "The learned potential PET-MAD-S 1.6 cooled 6 melts of about 100 atoms (starting temperature 3300 to 3500 K) at 73 to 77 K/ps, with its pressure corrected to DFT's, to 45% of their starting temperature, and then to 300 K in a few ps. VASP, in r²SCAN+rVV10 without spin, then relaxed each glass's atoms and volume at 0 K. Springs kept the hot anions from pairing. So fast a quench leaves more disorder than a real glass has, and the composition may really crystallise or unmix.", "cell": "Number 6 of 6. One cell's values scatter about the glass's.", "atoms_in_the_cell": {"Al": 30, "Hf": 7, "O": 61, "Sr": 2}, "structure": {"method": "A learned potential's quench, last relaxed in r²SCAN+rVV10 by our DFT code.", "cubic_cell_side_angstrom": 10.454, "positions_angstrom": {"Al": [[0.21, 9.3, 2.6], [10.39, 1.17, 8.9], [5.13, 8.71, 3.7], [8.83, 4.84, 5.54], [6.58, 2.83, 2.9], [5.75, 1.41, 7.32], [0.52, 6.37, 3.7], [3.97, 5.85, 3.96], [3.75, 6.98, 0.98], [7.15, 4.6, 0.88], [0.91, 6.47, 6.61], [3.06, 4.38, 6.37], [9.01, 9.97, 0.14], [4.49, 8.81, 6.64], [0.95, 6.49, 9.61], [4.37, 1.65, 4.0], [5.13, 3.79, 8.6], [9.61, 4.07, 2.4], [2.74, 9.96, 4.5], [4.62, 10.28, 1.66], [8.65, 1.76, 6.4], [3.76, 6.66, 8.63], [10.25, 9.3, 5.44], [3.99, 3.88, 1.37], [9.26, 6.99, 1.5], [7.24, 9.4, 6.24], [7.87, 8.86, 3.21], [6.25, 3.92, 5.42], [6.75, 6.17, 3.13], [6.54, 6.43, 7.33]], "Hf": [[1.34, 1.51, 6.15], [9.19, 8.06, 8.46], [6.42, 8.28, 0.38], [2.15, 3.29, 9.48], [1.84, 3.86, 3.37], [1.39, 1.31, 1.57], [6.49, 1.76, 0.17]], "O": [[3.38, 3.39, 7.78], [0.36, 2.59, 2.89], [6.75, 9.26, 4.59], [4.9, 7.24, 10.06], [5.51, 10.1, 0.08], [7.18, 5.47, 6.0], [8.9, 8.84, 6.57], [9.5, 2.23, 7.86], [10.04, 5.3, 6.7], [1.48, 9.88, 5.81], [6.86, 3.79, 9.73], [10.44, 10.33, 1.21], [0.92, 4.75, 9.33], [3.64, 2.95, 3.05], [0.3, 7.56, 2.4], [8.18, 3.21, 5.57], [5.9, 1.26, 2.04], [3.95, 8.44, 1.91], [9.95, 7.18, 10.28], [2.21, 5.79, 4.24], [6.28, 9.0, 2.3], [2.31, 3.25, 1.12], [4.42, 4.66, 5.23], [1.75, 3.45, 5.47], [0.43, 7.48, 5.18], [6.14, 8.13, 6.89], [8.22, 7.09, 3.21], [5.91, 3.15, 7.03], [0.75, 5.08, 2.25], [0.61, 2.02, 10.28], [6.57, 6.26, 1.34], [6.66, 4.52, 3.68], [7.88, 6.56, 8.43], [5.9, 2.3, 4.5], [5.73, 3.59, 1.46], [4.73, 0.06, 6.95], [8.51, 8.71, 1.4], [8.25, 1.07, 10.33], [9.96, 0.84, 5.68], [3.78, 5.53, 2.12], [8.1, 3.09, 1.99], [9.43, 9.49, 3.84], [4.31, 10.41, 3.45], [3.55, 8.22, 7.92], [10.07, 9.92, 9.09], [1.61, 10.19, 3.14], [5.12, 5.6, 8.01], [3.04, 1.22, 5.09], [4.0, 4.12, 10.03], [3.83, 8.61, 5.02], [9.68, 5.02, 4.02], [7.3, 0.66, 6.8], [0.62, 7.38, 8.09], [2.52, 5.88, 7.13], [5.26, 1.82, 9.01], [8.87, 5.22, 1.14], [7.77, 8.99, 9.55], [2.57, 6.75, 10.11], [3.16, 0.65, 0.95], [5.35, 6.92, 3.87], [1.61, 1.42, 8.12]], "Sr": [[3.42, 10.28, 9.1], [9.04, 4.4, 8.79]]}}, "density": {"method": "The volume that VASP's r²SCAN+rVV10 gave after the learned potential's quench.", "known_error": "It was 4% from the measured density (root mean square) in 45 oxide glasses and dense films.", "g_per_cm3": 4.67}, "thermal_conductivity": {"method": "Calculated by the harmonic theory of Allen and Feldman, in r²SCAN+rVV10 without spin, by our plane-wave PAW DFT code. That relaxed the cell's atoms again at its volume, to 0.003 eV/Å, and found its force constants by perturbation theory, at 500 eV and Γ. They were interpolated to 4×4×4 wavevectors, with the long-ranged forces of the Born charges. A mode's diffusivity sums its couplings to the others by the heat flux, and we gave that sum's delta function a Gaussian's standard deviation of 1.4 meV, which is four spacings of the lower half of the modes. The modes have Bose–Einstein statistics, and the structure is frozen at every temperature. Anharmonicity, the long free paths of sound waves, any electrons' heat and a film's interfaces are left out.", "known_error": "It usually reads low, and it failed its check on films. For about 55 bulk oxide glasses at room temperature, it gave a median 0.8 of the measured value, and 0.65 to 1.1 for eight in ten. About a quarter of those were measured as diffusivities, which we multiplied by our own heat capacities. For 19 oxide and nitride films the median was 0.8 too, but that range was 0.5 to 1.6, and it predicted the changes between one laboratory's films no better than assuming none. In–Zn and In–Ga–Zn oxides read 0.45 to 0.75, and no oxide of Hf or Zr could be checked. Other temperatures are nearly unchecked, and the cold values can be much lower still, as Si₃N₄'s was at 100 K.", "at_300_k_w_per_m_k": 1.06, "along_x_y_and_z_at_300_k_w_per_m_k": [1.1, 1.06, 1.0], "by_temperature_w_per_m_k": {"100 K": 0.404, "150 K": 0.631, "200 K": 0.814, "250 K": 0.952, "300 K": 1.06, "400 K": 1.19, "500 K": 1.27, "600 K": 1.32}}, "dielectric_response": {"method": "Perturbation theory in r²SCAN+rVV10 by our DFT code, on a shifted 2×2×2 mesh, with the ions' part from the harmonic modes at Γ. One soft mode can dominate that part in a cell.", "known_error": "These weren't themselves checked against measurements. In 356 oxide cells both constants were a median 2% above those of a method in VASP, whose static constant erred by about 25% against measured oxides. That one was 1.6 to 1.8 times too high for five of nine films with much La or Zr, and only 0.4 to 0.6 of the four highest measured constants, those of Nb₂O₅, SrTa₂O₆, LaLuO₃ and a bismuth borate.", "electronic_dielectric_constant": 3.12, "static_dielectric_constant": 10.7, "mean_born_charges_e": {"Al": 2.82, "Hf": 4.34, "O": -1.97, "Sr": 2.5}}, "run_times": ["r²SCAN+rVV10 relaxation, perturbation theory with a field and Allen–Feldman sums in our DFT code (100 atoms): 429 s on 16 vCPUs (AMD EPYC)."]}